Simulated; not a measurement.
{"series": "CH2C* → CH2* + C*, on the clean faces of conductors", "what_changes": "the face", "about": "These values are gathered from the members' own records, and the series may have further members that aren't given here. A pair of members is compared in the methods that have both. The methods disagree on it if two put it in opposite orders, each by more than any stated margin, and it's otherwise too close to tell if one is within that margin. Signs are counted likewise. A percentage is null where the mean size is within the margin. Agreement between methods doesn't show that they're right.", "quantities": [{"quantity": "the reaction's energy, in eV", "methods_and_checks": ["Plane-wave PAW DFT. rev-vdW-DF2 made the structures and vibrations, from starts that learned potentials proposed, and r²SCAN+rVV10, optB88-vdW and RPBE are single points on those structures. optB88-vdW is close kin to rev-vdW-DF2, so their agreement shows little, and RPBE has no dispersion, so it binds large fragments too weakly. A star marks what is adsorbed. Each fragment is alone in its cell on a clean face, where a film that grows is crowded and rough. Energies are electronic, with no zero-point energy unless they say so. Against 9 binding energies of H, O and small molecules on Ru, Rh and Ir, derived from measurements, the mean absolute error was 0.33 eV (29% of the mean size) in rev-vdW-DF2, 0.49 (43%) in r²SCAN+rVV10, 0.33 (29%) in optB88-vdW and 0.29 (25%) in RPBE. In rev-vdW-DF2, all of them were too strong. RPBE's error is mostly that of NH₃ and two alkanes, which it binds too weakly or not at all. In rev-vdW-DF2, 7 differences between them of over 0.2 eV (0.61 on average) were 25% off, and 100% had the right sign. So rev-vdW-DF2 missed our pass mark (0.2 eV and 25%, with differences under 50% off and 85% right in sign). Trends between faces are barely tested. No measured case had a halogen, a precursor or a large ligand, or was on Mo or a compound."], "members": [{"member": "Al₃Sc(111)", "note": "C* has an atom of C sunk below the slab's outer ones, and lies 0.60 eV in rev-vdW-DF2 under its lowest pose without that. Sites under a face weren't sought, so another face's or fragment's may have been missed.", "rev-vdW-DF2": -0.61, "r²SCAN+rVV10": -0.69, "optB88-vdW": -0.63, "RPBE": -0.26}, {"member": "Al₃Ta(110)", "rev-vdW-DF2": 0.9, "r²SCAN+rVV10": 0.99, "optB88-vdW": 0.82, "RPBE": 0.88}, {"member": "Al₃Ti(110)", "rev-vdW-DF2": 0.65, "r²SCAN+rVV10": 0.62, "optB88-vdW": 0.58, "RPBE": 0.75}, {"member": "C49-TiSi₂(021)", "rev-vdW-DF2": -0.32, "r²SCAN+rVV10": -0.4, "optB88-vdW": -0.38, "RPBE": -0.18}, {"member": "C54-TiSi₂(111)", "note": "C* moves an atom of the slab by 1.31 Å, so it doesn't simply lie on the face as that was cut.", "rev-vdW-DF2": 0.05, "r²SCAN+rVV10": 0.06, "optB88-vdW": 0.06, "RPBE": 0.21}, {"member": "C54-TiSi₂(131)", "note": "C* moves an atom of the slab by 0.88 Å, so it doesn't simply lie on the face as that was cut.", "rev-vdW-DF2": 0.45, "r²SCAN+rVV10": 0.33, "optB88-vdW": 0.36, "RPBE": 0.62}, {"member": "Co(0001)", "rev-vdW-DF2": 0.66, "r²SCAN+rVV10": 1.05, "optB88-vdW": 0.74, "RPBE": 0.95}, {"member": "CoAl(110)", "rev-vdW-DF2": 0.55, "r²SCAN+rVV10": 0.4, "optB88-vdW": 0.63, "RPBE": 0.82}, {"member": "CoSi(100)", "note": "C* moves an atom of the slab by 0.83 Å, so it doesn't simply lie on the face as that was cut.", "rev-vdW-DF2": 1.01, "r²SCAN+rVV10": 1.08, "optB88-vdW": 0.94, "RPBE": 1.17}, {"member": "CoSi₂(110)", "rev-vdW-DF2": 0.15, "r²SCAN+rVV10": -0.13, "optB88-vdW": 0.23, "RPBE": 0.16}, {"member": "CoSi₂(111)", "note": "C* moves an atom of the slab by 1.04 Å, so it doesn't simply lie on the face as that was cut.", "rev-vdW-DF2": 0.82, "r²SCAN+rVV10": 0.73, "optB88-vdW": 0.86, "RPBE": 1.05}, {"member": "CsCl-type RuSi(110)", "rev-vdW-DF2": 1.28, "r²SCAN+rVV10": 1.18, "optB88-vdW": 1.31, "RPBE": 1.6}, {"member": "Cu(111)", "rev-vdW-DF2": 2.36, "r²SCAN+rVV10": 2.2, "optB88-vdW": 2.44, "RPBE": 2.54}, {"member": "D0₂₃-ZrAl₃(110)", "rev-vdW-DF2": 0.14, "r²SCAN+rVV10": 0.05, "optB88-vdW": 0.02, "RPBE": 0.13}, {"member": "HfN(100)", "rev-vdW-DF2": 0.68, "r²SCAN+rVV10": 0.47, "optB88-vdW": 0.65, "RPBE": 0.71}, {"member": "HfSi(210)", "note": "C* moves an atom of the slab by 0.99 Å, so it doesn't simply lie on the face as that was cut.", "rev-vdW-DF2": 0.56, "r²SCAN+rVV10": 0.62, "optB88-vdW": 0.53, "RPBE": 0.85}, {"member": "Ir(100)", "rev-vdW-DF2": -0.11, "r²SCAN+rVV10": -0.19, "optB88-vdW": -0.09, "RPBE": -0.08}, {"member": "Ir(111)", "rev-vdW-DF2": 0.69, "r²SCAN+rVV10": 0.63, "optB88-vdW": 0.71, "RPBE": 0.77}, {"member": "Ir(211)", "rev-vdW-DF2": 0.0, "r²SCAN+rVV10": -0.09, "optB88-vdW": 0.01, "RPBE": 0.04}, {"member": "IrAl(110)", "rev-vdW-DF2": 1.11, "r²SCAN+rVV10": 1.03, "optB88-vdW": 1.16, "RPBE": 1.34}, {"member": "IrSi(011)", "rev-vdW-DF2": 1.13, "r²SCAN+rVV10": 0.81, "optB88-vdW": 1.29, "RPBE": 1.22}, {"member": "MnP-type RhSi(011)", "rev-vdW-DF2": 1.02, "r²SCAN+rVV10": 1.04, "optB88-vdW": 0.97, "RPBE": 1.07}, {"member": "Mo(110)", "rev-vdW-DF2": -0.17, "r²SCAN+rVV10": -0.28, "optB88-vdW": -0.11, "RPBE": -0.03}, {"member": "Mo(111)", "rev-vdW-DF2": 0.28, "r²SCAN+rVV10": 0.23, "optB88-vdW": 0.28, "RPBE": 0.3}, {"member": "Mo(321)", "rev-vdW-DF2": 0.25, "r²SCAN+rVV10": 0.18, "optB88-vdW": 0.24, "RPBE": 0.16}, {"member": "Mo₃Si(110)", "rev-vdW-DF2": 1.14, "r²SCAN+rVV10": 1.16, "optB88-vdW": 1.16, "RPBE": 1.2}, {"member": "Mo₅Si₃(110)", "rev-vdW-DF2": 0.8, "r²SCAN+rVV10": 0.77, "optB88-vdW": 0.78, "RPBE": 0.8}, {"member": "NbSi₂(10-12)", "rev-vdW-DF2": 0.4, "r²SCAN+rVV10": 0.36, "optB88-vdW": 0.36, "RPBE": 0.47}, {"member": "Ni(111)", "rev-vdW-DF2": 0.78, "r²SCAN+rVV10": 0.84, "optB88-vdW": 0.86, "RPBE": 1.0}, {"member": "NiAl(100)", "rev-vdW-DF2": -0.83, "r²SCAN+rVV10": -0.91, "optB88-vdW": -0.93, "RPBE": -0.85}, {"member": "NiAl(110)", "rev-vdW-DF2": 0.84, "r²SCAN+rVV10": 0.72, "optB88-vdW": 0.83, "RPBE": 1.04}, {"member": "NiSi(010)", "rev-vdW-DF2": 0.29, "r²SCAN+rVV10": 0.14, "optB88-vdW": 0.28, "RPBE": 0.34}, {"member": "NiSi(111)", "note": "C* moves distant atoms of the slab by up to 0.46 Å, so its energy may include a change of the face itself.", "rev-vdW-DF2": 0.39, "r²SCAN+rVV10": 0.21, "optB88-vdW": 0.37, "RPBE": 0.4}, {"member": "NiSi₂(111)", "rev-vdW-DF2": 1.46, "r²SCAN+rVV10": 1.7, "optB88-vdW": 1.37, "RPBE": 1.42}, {"member": "Ni₂Al₃(10-11)", "rev-vdW-DF2": -0.35, "r²SCAN+rVV10": -0.45, "optB88-vdW": -0.44, "RPBE": -0.37}, {"member": "Pt(111)", "rev-vdW-DF2": 0.64, "r²SCAN+rVV10": 0.53, "optB88-vdW": 0.67, "RPBE": 0.72}, {"member": "PtSi(011)", "note": "CH2C* moves an atom of the slab by 1.03 Å, so it doesn't simply lie on the face as that was cut.", "rev-vdW-DF2": 1.27, "r²SCAN+rVV10": 1.18, "optB88-vdW": 1.39, "RPBE": 1.49}, {"member": "Rh(100)", "rev-vdW-DF2": -0.23, "r²SCAN+rVV10": -0.4, "optB88-vdW": -0.06, "RPBE": -0.04}, {"member": "Rh(111)", "rev-vdW-DF2": 0.47, "r²SCAN+rVV10": 0.33, "optB88-vdW": 0.57, "RPBE": 0.62}, {"member": "Rh(211)", "rev-vdW-DF2": 0.02, "r²SCAN+rVV10": -0.04, "optB88-vdW": 0.05, "RPBE": -0.07}, {"member": "RhAl(110)", "rev-vdW-DF2": 1.48, "r²SCAN+rVV10": 1.43, "optB88-vdW": 1.5, "RPBE": 1.66}, {"member": "Ru(0001)", "rev-vdW-DF2": 0.19, "r²SCAN+rVV10": 0.07, "optB88-vdW": 0.28, "RPBE": 0.34}, {"member": "Ru(10-11)", "rev-vdW-DF2": -0.44, "r²SCAN+rVV10": -0.59, "optB88-vdW": -0.31, "RPBE": -0.33}, {"member": "Ru(10-15)", "rev-vdW-DF2": 0.24, "r²SCAN+rVV10": 0.16, "optB88-vdW": 0.35, "RPBE": 0.24}, {"member": "RuAl(100)", "rev-vdW-DF2": 0.53, "r²SCAN+rVV10": 0.8, "optB88-vdW": 0.39, "RPBE": 0.34}, {"member": "RuAl(110)", "rev-vdW-DF2": 0.17, "r²SCAN+rVV10": 0.03, "optB88-vdW": 0.2, "RPBE": 0.26}, {"member": "ScSi(010)", "rev-vdW-DF2": 0.93, "r²SCAN+rVV10": 0.97, "optB88-vdW": 0.95, "RPBE": 1.12}, {"member": "TaSi₂(10-12)", "note": "CH2* moves an atom of the slab by 0.92 Å, so it doesn't simply lie on the face as that was cut. C* moves an atom of the slab by 0.83 Å, so it doesn't simply lie on the face as that was cut.", "rev-vdW-DF2": 0.61, "r²SCAN+rVV10": 0.61, "optB88-vdW": 0.51, "RPBE": 0.72}, {"member": "TiN(100)", "rev-vdW-DF2": 1.85, "r²SCAN+rVV10": 1.82, "optB88-vdW": 1.85, "RPBE": 2.02}, {"member": "TiSi(210)", "note": "C* moves an atom of the slab by 1.02 Å, so it doesn't simply lie on the face as that was cut.", "rev-vdW-DF2": 0.58, "r²SCAN+rVV10": 0.64, "optB88-vdW": 0.55, "RPBE": 0.83}, {"member": "Ti₅Si₃(0001)", "note": "CH2C* has no spin in r²SCAN+rVV10, which would make the slab a stronger magnet. Its energy includes rev-vdW-DF2's change with spin less the clean slab's, of -0.01 eV. CH2C* had the program's warning on its electronic state: changed order, unconfirmed state. CH2C* has an atom of C sunk below the slab's outer ones, and lies 0.22 eV in rev-vdW-DF2 under its lowest pose without that. Sites under a face weren't sought, so another face's or fragment's may have been missed. CH2* has no spin in r²SCAN+rVV10, which would make the slab a stronger magnet. Its energy includes rev-vdW-DF2's change with spin less the clean slab's, of -0.01 eV. CH2* had the program's warning on its electronic state: unconfirmed state. C* has no spin in r²SCAN+rVV10, which would make the slab a stronger magnet. Its energy includes rev-vdW-DF2's change with spin less the clean slab's, of 0.00 eV. C* had the program's warning on its electronic state: unconfirmed state. C* has an atom of C sunk below the slab's outer ones, and lies 2.29 eV in rev-vdW-DF2 under its lowest pose without that. Sites under a face weren't sought, so another face's or fragment's may have been missed.", "rev-vdW-DF2": -2.53, "r²SCAN+rVV10": -2.66, "optB88-vdW": -2.59, "RPBE": -2.64}, {"member": "W(110)", "rev-vdW-DF2": -0.32, "r²SCAN+rVV10": -0.46, "optB88-vdW": -0.26, "RPBE": -0.18}, {"member": "ZrSi₂(021)", "rev-vdW-DF2": -0.33, "r²SCAN+rVV10": -0.53, "optB88-vdW": -0.37, "RPBE": -0.34}, {"member": "hexagonal MoSi₂(10-11)", "rev-vdW-DF2": 0.04, "r²SCAN+rVV10": -0.14, "optB88-vdW": 0.08, "RPBE": 0.02}, {"member": "tetragonal MoSi₂(110)", "rev-vdW-DF2": 0.48, "r²SCAN+rVV10": 0.34, "optB88-vdW": 0.5, "RPBE": 0.62}, {"member": "tetragonal MoSi₂(112)", "note": "CH2C* moves distant atoms of the slab by up to 0.45 Å, so its energy may include a change of the face itself. C* moves distant atoms of the slab by up to 0.43 Å, so its energy may include a change of the face itself.", "rev-vdW-DF2": 0.84, "r²SCAN+rVV10": 0.84, "optB88-vdW": 0.78, "RPBE": 0.8}, {"member": "tetragonal WSi₂(112)", "note": "CH2C* moves distant atoms of the slab by up to 0.43 Å, so its energy may include a change of the face itself. CH2* moves distant atoms of the slab by up to 0.41 Å, so its energy may include a change of the face itself. C* moves distant atoms of the slab by up to 0.41 Å, so its energy may include a change of the face itself.", "rev-vdW-DF2": 0.62, "r²SCAN+rVV10": 0.59, "optB88-vdW": 0.56, "RPBE": 0.59}, {"member": "β-Mo₂N(001)", "rev-vdW-DF2": -0.21, "r²SCAN+rVV10": -0.18, "optB88-vdW": -0.12, "RPBE": 0.02}, {"member": "γ-TiAl(110)", "rev-vdW-DF2": -0.28, "r²SCAN+rVV10": -0.41, "optB88-vdW": -0.29, "RPBE": -0.06}, {"member": "δ-Ni₂Si(100)", "rev-vdW-DF2": 1.15, "r²SCAN+rVV10": 1.08, "optB88-vdW": 1.16, "RPBE": 1.15}, {"member": "ε-TaN(10-11)", "rev-vdW-DF2": 0.4, "r²SCAN+rVV10": 0.33, "optB88-vdW": 0.37, "RPBE": 0.49}, {"member": "η₂-CuAl(001)", "rev-vdW-DF2": 0.24, "r²SCAN+rVV10": 0.31, "optB88-vdW": 0.19, "RPBE": 0.38}, {"member": "θ-CuAl₂(001)", "rev-vdW-DF2": -0.11, "r²SCAN+rVV10": -0.14, "optB88-vdW": -0.18, "RPBE": -0.15}, {"member": "θ-CuAl₂(101)", "note": "CH2C* moves an atom of the slab by 0.76 Å, so it doesn't simply lie on the face as that was cut. C* moves an atom of the slab by 0.9 Å, so it doesn't simply lie on the face as that was cut.", "rev-vdW-DF2": 0.46, "r²SCAN+rVV10": 0.37, "optB88-vdW": 0.44, "RPBE": 0.59}], "agreement": {"margin": 0.05, "all methods but RPBE": {"on_each_member's_sign": {"agree": 57, "disagree": 2, "too_close_to_tell": 5}, "on_each_pair's_order": {"agree": 1779, "disagree": 66, "too_close_to_tell": 171}}, "all methods": {"on_each_member's_sign": {"agree": 54, "disagree": 2, "too_close_to_tell": 8}, "on_each_pair's_order": {"agree": 1734, "disagree": 99, "too_close_to_tell": 183}}, "r²SCAN+rVV10 against rev-vdW-DF2": {"on_each_member's_sign": {"agree": 57, "disagree": 1, "too_close_to_tell": 6}, "on_each_pair's_order": {"agree": 1834, "disagree": 30, "too_close_to_tell": 152}, "mean_difference": -0.0605, "mean_absolute_difference_as_percent_of_the_mean_size": 16.5, "mean_absolute_difference_in_changes_between_members_as_percent_of_their_mean_size": 15.9}, "optB88-vdW against rev-vdW-DF2": {"on_each_member's_sign": {"agree": 59, "disagree": 0, "too_close_to_tell": 5}, "on_each_pair's_order": {"agree": 1857, "disagree": 12, "too_close_to_tell": 147}, "mean_difference": 0.00328, "mean_absolute_difference_as_percent_of_the_mean_size": 8.7, "mean_absolute_difference_in_changes_between_members_as_percent_of_their_mean_size": 10.5}, "RPBE against rev-vdW-DF2": {"on_each_member's_sign": {"agree": 57, "disagree": 0, "too_close_to_tell": 7}, "on_each_pair's_order": {"agree": 1822, "disagree": 41, "too_close_to_tell": 153}, "mean_difference": 0.0975, "mean_absolute_difference_as_percent_of_the_mean_size": 18.8, "mean_absolute_difference_in_changes_between_members_as_percent_of_their_mean_size": 17.5}}}, {"quantity": "the barrier, as the rise from the reactants to the highest of them, the top and the products, in eV", "methods_and_checks": ["Plane-wave PAW DFT. rev-vdW-DF2 made the structures and vibrations, from starts that learned potentials proposed, and r²SCAN+rVV10, optB88-vdW and RPBE are single points on those structures. optB88-vdW is close kin to rev-vdW-DF2, so their agreement shows little, and RPBE has no dispersion, so it binds large fragments too weakly. A star marks what is adsorbed. Each fragment is alone in its cell on a clean face, where a film that grows is crowded and rough. Energies are electronic, with no zero-point energy unless they say so. Against 15 barriers of small molecules on Ru, Rh, Ir and NiAl, derived from measurements (three are those of functionals that match molecular beams, one of them RPBE), the mean absolute error was 0.41 eV (46% of the mean size) in rev-vdW-DF2, 0.50 (55%) in r²SCAN+rVV10, 0.35 (39%) in optB88-vdW and 0.16 (18%) in RPBE. On average rev-vdW-DF2 put the 7 from the gas 0.56 eV (77%) too low, the 5 splittings on the surface 0.29 eV (31%) too low and the 3 recombinations 0.28 eV (22%) too high. In rev-vdW-DF2, 29 differences between them of over 0.2 eV (0.87 on average) were 58% off, and 86% had the right sign. So rev-vdW-DF2 missed our pass mark (0.2 eV and 25%, with differences under 50% off and 85% right in sign). RPBE met it. Trends between faces are barely tested. No measured case had a halogen, a precursor or a large ligand, or was on Mo or a silicide."], "members": [{"member": "Al₃Sc(111)", "note": "C* has an atom of C sunk below the slab's outer ones, and lies 0.60 eV in rev-vdW-DF2 under its lowest pose without that. Sites under a face weren't sought, so another face's or fragment's may have been missed.", "rev-vdW-DF2": 1.68, "r²SCAN+rVV10": 1.67, "optB88-vdW": 1.66, "RPBE": 1.95}, {"member": "Al₃Ta(110)", "rev-vdW-DF2": 1.84, "r²SCAN+rVV10": 1.89, "optB88-vdW": 1.81, "RPBE": 1.95}, {"member": "Al₃Ti(110)", "note": "On a rigid slab the saddle has no imaginary mode, so its lowest one is left out of the rates.", "rev-vdW-DF2": 1.5, "r²SCAN+rVV10": 1.51, "optB88-vdW": 1.46, "RPBE": 1.62}, {"member": "C49-TiSi₂(021)", "rev-vdW-DF2": 1.0, "r²SCAN+rVV10": 1.03, "optB88-vdW": 0.98, "RPBE": 1.13}, {"member": "C54-TiSi₂(111)", "note": "C* moves an atom of the slab by 1.31 Å, so it doesn't simply lie on the face as that was cut.", "rev-vdW-DF2": 1.28, "r²SCAN+rVV10": 1.29, "optB88-vdW": 1.26, "RPBE": 1.29}, {"member": "C54-TiSi₂(131)", "note": "C* moves an atom of the slab by 0.88 Å, so it doesn't simply lie on the face as that was cut.", "rev-vdW-DF2": 1.65, "r²SCAN+rVV10": 1.71, "optB88-vdW": 1.63, "RPBE": 1.76}, {"member": "Co(0001)", "rev-vdW-DF2": 1.45, "r²SCAN+rVV10": 1.6, "optB88-vdW": 1.53, "RPBE": 1.67}, {"member": "CoAl(110)", "rev-vdW-DF2": 1.98, "r²SCAN+rVV10": 2.08, "optB88-vdW": 1.97, "RPBE": 2.1}, {"member": "CoSi(100)", "note": "C* moves an atom of the slab by 0.83 Å, so it doesn't simply lie on the face as that was cut.", "rev-vdW-DF2": 1.9, "r²SCAN+rVV10": 1.91, "optB88-vdW": 1.9, "RPBE": 1.94}, {"member": "CoSi₂(110)", "rev-vdW-DF2": 1.52, "r²SCAN+rVV10": 1.51, "optB88-vdW": 1.55, "RPBE": 1.59}, {"member": "CoSi₂(111)", "note": "C* moves an atom of the slab by 1.04 Å, so it doesn't simply lie on the face as that was cut. The top moves an atom of the slab by 1.04 Å, so it doesn't simply lie on the face as that was cut.", "rev-vdW-DF2": 1.41, "r²SCAN+rVV10": 1.33, "optB88-vdW": 1.47, "RPBE": 1.67}, {"member": "CsCl-type RuSi(110)", "rev-vdW-DF2": 2.2, "r²SCAN+rVV10": 2.28, "optB88-vdW": 2.21, "RPBE": 2.28}, {"member": "Cu(111)", "rev-vdW-DF2": 2.58, "r²SCAN+rVV10": 2.49, "optB88-vdW": 2.66, "RPBE": 2.77}, {"member": "D0₂₃-ZrAl₃(110)", "rev-vdW-DF2": 1.62, "r²SCAN+rVV10": 1.64, "optB88-vdW": 1.59, "RPBE": 1.63}, {"member": "HfN(100)", "rev-vdW-DF2": 1.57, "r²SCAN+rVV10": 1.54, "optB88-vdW": 1.58, "RPBE": 1.64}, {"member": "HfSi(210)", "note": "C* moves an atom of the slab by 0.99 Å, so it doesn't simply lie on the face as that was cut.", "rev-vdW-DF2": 2.05, "r²SCAN+rVV10": 2.16, "optB88-vdW": 2.06, "RPBE": 2.18}, {"member": "Ir(100)", "rev-vdW-DF2": 1.39, "r²SCAN+rVV10": 1.43, "optB88-vdW": 1.45, "RPBE": 1.44}, {"member": "Ir(111)", "note": "Further bonds part past its top.", "rev-vdW-DF2": 1.86, "r²SCAN+rVV10": 1.92, "optB88-vdW": 1.91, "RPBE": 1.94}, {"member": "Ir(211)", "rev-vdW-DF2": 1.61, "r²SCAN+rVV10": 1.65, "optB88-vdW": 1.62, "RPBE": 1.78}, {"member": "IrAl(110)", "rev-vdW-DF2": 2.06, "r²SCAN+rVV10": 2.08, "optB88-vdW": 2.1, "RPBE": 2.17}, {"member": "IrSi(011)", "rev-vdW-DF2": 1.99, "r²SCAN+rVV10": 2.02, "optB88-vdW": 1.99, "RPBE": 2.01}, {"member": "MnP-type RhSi(011)", "rev-vdW-DF2": 2.07, "r²SCAN+rVV10": 2.27, "optB88-vdW": 2.05, "RPBE": 2.25}, {"member": "Mo(110)", "rev-vdW-DF2": 1.18, "r²SCAN+rVV10": 1.17, "optB88-vdW": 1.21, "RPBE": 1.22}, {"member": "Mo(111)", "rev-vdW-DF2": 0.86, "r²SCAN+rVV10": 0.87, "optB88-vdW": 0.93, "RPBE": 0.97}, {"member": "Mo(321)", "rev-vdW-DF2": 1.14, "r²SCAN+rVV10": 1.2, "optB88-vdW": 1.1, "RPBE": 1.03}, {"member": "Mo₃Si(110)", "rev-vdW-DF2": 1.73, "r²SCAN+rVV10": 1.8, "optB88-vdW": 1.8, "RPBE": 1.85}, {"member": "Mo₅Si₃(110)", "rev-vdW-DF2": 1.65, "r²SCAN+rVV10": 1.75, "optB88-vdW": 1.68, "RPBE": 1.79}, {"member": "NbSi₂(10-12)", "rev-vdW-DF2": 1.19, "r²SCAN+rVV10": 1.24, "optB88-vdW": 1.14, "RPBE": 1.23}, {"member": "Ni(111)", "rev-vdW-DF2": 1.6, "r²SCAN+rVV10": 1.66, "optB88-vdW": 1.68, "RPBE": 1.76}, {"member": "NiAl(100)", "rev-vdW-DF2": 1.41, "r²SCAN+rVV10": 1.52, "optB88-vdW": 1.37, "RPBE": 1.47}, {"member": "NiAl(110)", "rev-vdW-DF2": 1.67, "r²SCAN+rVV10": 1.67, "optB88-vdW": 1.66, "RPBE": 1.77}, {"member": "NiSi(010)", "rev-vdW-DF2": 1.87, "r²SCAN+rVV10": 1.94, "optB88-vdW": 1.87, "RPBE": 1.91}, {"member": "NiSi(111)", "note": "C* moves distant atoms of the slab by up to 0.46 Å, so its energy may include a change of the face itself. On a rigid slab the saddle has no imaginary mode, so its lowest one is left out of the rates.", "rev-vdW-DF2": 2.24, "r²SCAN+rVV10": 2.24, "optB88-vdW": 2.25, "RPBE": 2.24}, {"member": "NiSi₂(111)", "note": "The top moves an atom of the slab by 1.18 Å, so it doesn't simply lie on the face as that was cut. ", "rev-vdW-DF2": 2.5, "r²SCAN+rVV10": 2.66, "optB88-vdW": 2.49, "RPBE": 2.72}, {"member": "Ni₂Al₃(10-11)", "rev-vdW-DF2": 1.73, "r²SCAN+rVV10": 1.82, "optB88-vdW": 1.65, "RPBE": 1.77}, {"member": "Pt(111)", "rev-vdW-DF2": 2.04, "r²SCAN+rVV10": 2.07, "optB88-vdW": 2.09, "RPBE": 2.11}, {"member": "PtSi(011)", "note": "CH2C* moves an atom of the slab by 1.03 Å, so it doesn't simply lie on the face as that was cut.", "rev-vdW-DF2": 2.43, "r²SCAN+rVV10": 2.33, "optB88-vdW": 2.5, "RPBE": 2.54}, {"member": "Rh(100)", "note": "Further bonds part past its top.", "rev-vdW-DF2": 1.11, "r²SCAN+rVV10": 1.11, "optB88-vdW": 1.2, "RPBE": 1.21}, {"member": "Rh(111)", "rev-vdW-DF2": 1.56, "r²SCAN+rVV10": 1.56, "optB88-vdW": 1.63, "RPBE": 1.66}, {"member": "Rh(211)", "rev-vdW-DF2": 1.27, "r²SCAN+rVV10": 1.3, "optB88-vdW": 1.37, "RPBE": 1.27}, {"member": "RhAl(110)", "rev-vdW-DF2": 2.19, "r²SCAN+rVV10": 2.22, "optB88-vdW": 2.23, "RPBE": 2.21}, {"member": "Ru(0001)", "rev-vdW-DF2": 1.47, "r²SCAN+rVV10": 1.49, "optB88-vdW": 1.51, "RPBE": 1.56}, {"member": "Ru(10-11)", "rev-vdW-DF2": 1.12, "r²SCAN+rVV10": 1.13, "optB88-vdW": 1.19, "RPBE": 1.18}, {"member": "Ru(10-15)", "rev-vdW-DF2": 1.29, "r²SCAN+rVV10": 1.3, "optB88-vdW": 1.3, "RPBE": 1.28}, {"member": "RuAl(100)", "rev-vdW-DF2": 1.67, "r²SCAN+rVV10": 1.93, "optB88-vdW": 1.62, "RPBE": 1.61}, {"member": "RuAl(110)", "rev-vdW-DF2": 1.67, "r²SCAN+rVV10": 1.66, "optB88-vdW": 1.65, "RPBE": 1.79}, {"member": "ScSi(010)", "rev-vdW-DF2": 1.79, "r²SCAN+rVV10": 1.86, "optB88-vdW": 1.71, "RPBE": 1.79}, {"member": "TaSi₂(10-12)", "note": "CH2* moves an atom of the slab by 0.92 Å, so it doesn't simply lie on the face as that was cut. C* moves an atom of the slab by 0.83 Å, so it doesn't simply lie on the face as that was cut.", "rev-vdW-DF2": 1.12, "r²SCAN+rVV10": 1.16, "optB88-vdW": 1.07, "RPBE": 1.16}, {"member": "TiN(100)", "note": "On the lowest proposed path DFT couldn't converge this step's saddle, so the barrier is only an estimate, which may be too high or too low. The top moves an atom of the slab by 1.47 Å, so it doesn't simply lie on the face as that was cut.", "rev-vdW-DF2": 1.85, "r²SCAN+rVV10": 1.82, "optB88-vdW": 1.85, "RPBE": 2.02}, {"member": "TiSi(210)", "note": "C* moves an atom of the slab by 1.02 Å, so it doesn't simply lie on the face as that was cut.", "rev-vdW-DF2": 1.81, "r²SCAN+rVV10": 1.91, "optB88-vdW": 1.84, "RPBE": 1.92}, {"member": "Ti₅Si₃(0001)", "note": "CH2C* has no spin in r²SCAN+rVV10, which would make the slab a stronger magnet. Its energy includes rev-vdW-DF2's change with spin less the clean slab's, of -0.01 eV. CH2C* had the program's warning on its electronic state: changed order, unconfirmed state. CH2C* has an atom of C sunk below the slab's outer ones, and lies 0.22 eV in rev-vdW-DF2 under its lowest pose without that. Sites under a face weren't sought, so another face's or fragment's may have been missed. CH2* has no spin in r²SCAN+rVV10, which would make the slab a stronger magnet. Its energy includes rev-vdW-DF2's change with spin less the clean slab's, of -0.01 eV. CH2* had the program's warning on its electronic state: unconfirmed state. C* has no spin in r²SCAN+rVV10, which would make the slab a stronger magnet. Its energy includes rev-vdW-DF2's change with spin less the clean slab's, of 0.00 eV. C* had the program's warning on its electronic state: unconfirmed state. C* has an atom of C sunk below the slab's outer ones, and lies 2.29 eV in rev-vdW-DF2 under its lowest pose without that. Sites under a face weren't sought, so another face's or fragment's may have been missed. The top has no spin in r²SCAN+rVV10, which would make the slab a stronger magnet. Its energy includes rev-vdW-DF2's change with spin less the clean slab's, of -0.01 eV. The top had the program's warning on its electronic state: changed order, unconfirmed state.", "rev-vdW-DF2": 0.14, "r²SCAN+rVV10": 0.19, "optB88-vdW": 0.14, "RPBE": 0.12}, {"member": "W(110)", "rev-vdW-DF2": 1.21, "r²SCAN+rVV10": 1.17, "optB88-vdW": 1.25, "RPBE": 1.23}, {"member": "ZrSi₂(021)", "rev-vdW-DF2": 1.42, "r²SCAN+rVV10": 1.4, "optB88-vdW": 1.43, "RPBE": 1.42}, {"member": "hexagonal MoSi₂(10-11)", "note": "In DFT a rough band between a minimum of the reactants and one of the products showed no saddle above both, so the top is the highest minimum on it.", "rev-vdW-DF2": 1.57, "r²SCAN+rVV10": 1.59, "optB88-vdW": 1.53, "RPBE": 1.6}, {"member": "tetragonal MoSi₂(110)", "rev-vdW-DF2": 1.87, "r²SCAN+rVV10": 1.93, "optB88-vdW": 1.88, "RPBE": 1.96}, {"member": "tetragonal MoSi₂(112)", "note": "CH2C* moves distant atoms of the slab by up to 0.45 Å, so its energy may include a change of the face itself. C* moves distant atoms of the slab by up to 0.43 Å, so its energy may include a change of the face itself. On a rigid slab the saddle has no imaginary mode, so its lowest one is left out of the rates.", "rev-vdW-DF2": 1.35, "r²SCAN+rVV10": 1.37, "optB88-vdW": 1.3, "RPBE": 1.33}, {"member": "tetragonal WSi₂(112)", "note": "The saddle's mode hardly changes the reacting C–C distance, so it's mainly another motion, such as a turn, a slide or an approach to the slab. CH2C* moves distant atoms of the slab by up to 0.43 Å, so its energy may include a change of the face itself. CH2* moves distant atoms of the slab by up to 0.41 Å, so its energy may include a change of the face itself. C* moves distant atoms of the slab by up to 0.41 Å, so its energy may include a change of the face itself. On a rigid slab the saddle has no imaginary mode, so its lowest one is left out of the rates.", "rev-vdW-DF2": 1.2, "r²SCAN+rVV10": 1.21, "optB88-vdW": 1.16, "RPBE": 1.19}, {"member": "β-Mo₂N(001)", "rev-vdW-DF2": 1.21, "r²SCAN+rVV10": 1.27, "optB88-vdW": 1.21, "RPBE": 1.27}, {"member": "γ-TiAl(110)", "rev-vdW-DF2": 1.35, "r²SCAN+rVV10": 1.34, "optB88-vdW": 1.32, "RPBE": 1.46}, {"member": "δ-Ni₂Si(100)", "rev-vdW-DF2": 1.62, "r²SCAN+rVV10": 1.62, "optB88-vdW": 1.67, "RPBE": 1.68}, {"member": "ε-TaN(10-11)", "rev-vdW-DF2": 2.04, "r²SCAN+rVV10": 2.09, "optB88-vdW": 1.96, "RPBE": 2.09}, {"member": "η₂-CuAl(001)", "rev-vdW-DF2": 1.95, "r²SCAN+rVV10": 2.01, "optB88-vdW": 1.99, "RPBE": 2.12}, {"member": "θ-CuAl₂(001)", "rev-vdW-DF2": 1.72, "r²SCAN+rVV10": 1.9, "optB88-vdW": 1.62, "RPBE": 1.76}, {"member": "θ-CuAl₂(101)", "note": "CH2C* moves an atom of the slab by 0.76 Å, so it doesn't simply lie on the face as that was cut. C* moves an atom of the slab by 0.9 Å, so it doesn't simply lie on the face as that was cut.", "rev-vdW-DF2": 1.64, "r²SCAN+rVV10": 1.68, "optB88-vdW": 1.61, "RPBE": 1.83}], "agreement": {"margin": 0.05, "all methods but RPBE": {"on_each_member's_sign": {"agree": 64, "disagree": 0}, "on_each_pair's_order": {"agree": 1723, "disagree": 24, "too_close_to_tell": 269}}, "all methods": {"on_each_member's_sign": {"agree": 64, "disagree": 0}, "on_each_pair's_order": {"agree": 1684, "disagree": 54, "too_close_to_tell": 278}}, "r²SCAN+rVV10 against rev-vdW-DF2": {"on_each_member's_sign": {"agree": 64, "disagree": 0}, "on_each_pair's_order": {"agree": 1790, "disagree": 8, "too_close_to_tell": 218}, "mean_difference": 0.0392, "mean_absolute_difference_as_percent_of_the_mean_size": 3.3, "mean_absolute_difference_in_changes_between_members_as_percent_of_their_mean_size": 14.5}, "optB88-vdW against rev-vdW-DF2": {"on_each_member's_sign": {"agree": 64, "disagree": 0}, "on_each_pair's_order": {"agree": 1783, "disagree": 6, "too_close_to_tell": 227}, "mean_difference": 0.00687, "mean_absolute_difference_as_percent_of_the_mean_size": 2.4, "mean_absolute_difference_in_changes_between_members_as_percent_of_their_mean_size": 11.7}, "RPBE against rev-vdW-DF2": {"on_each_member's_sign": {"agree": 64, "disagree": 0}, "on_each_pair's_order": {"agree": 1762, "disagree": 14, "too_close_to_tell": 240}, "mean_difference": 0.0812, "mean_absolute_difference_as_percent_of_the_mean_size": 5.5, "mean_absolute_difference_in_changes_between_members_as_percent_of_their_mean_size": 18.2}}}]}